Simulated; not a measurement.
{"formula": "Sr3PtGa3", "space_group": "C2/m", "property": "relaxed structure and formation energy", "method": {"name": "r²SCAN", "program": "dft", "known_error": "On alloys and other crystals with few anions or none in our tests, it missed measured formation enthalpies by 0.05 eV per atom and volumes by 1.5% on average. Its competing phases and elements may have used any of our builds. Put on one zero, their energies agreed within 0.13 meV per atom in nine of ten, but about one magnetic run in fifty ended in another state."}, "notes": ["A learned potential took the relaxation's first steps, and DFT finished it. No distortion of lower symmetry was looked for, except any that an order of spins or orbitals brings, so the crystal may be unstable against one.", "The values with spin–orbit coupling rest on a further run, with no atom moved and the spins started along c. All the others leave it out.", "The hull is built from a list of measured and predicted phases of these elements, in the same method. Most of those were relaxed by a learned potential and then loosely by DFT, which in a few left the potential's cell as it was.", "In our tests the cohesive energies of 22 transition metals missed by 0.4 eV per atom on average, and a compound carries its elements' errors in proportion.", "The states at the Fermi level are averaged over about 0.1 eV.", "A label such as Sr1 counts that element's sites, in the structure's order.", "The formation energy is relative to fcc Sr (ferromagnetic in r²SCAN, unlike the real metal; the moments lower that metal by about 8 meV per Sr atom), fcc Pt and α-Ga.", "Our list of phases has no other structure of this formula, so none was compared."], "caution": "Some of these results are doubtful; see the notes after them.", "values": {"formation_energy_eV_per_atom": -0.648, "energy_above_hull_meV_per_atom": 39, "cohesive_energy_eV_per_atom": 3.45, "band_gap_eV": 0.0, "states_at_fermi_level_per_eV_per_atom": 0.48, "unenhanced_sommerfeld_coefficient_mJ_per_K2_per_mol_of_atoms": 1.12, "density_g_per_cm3": 5.78, "volume_Å3_per_atom": 27.38, "magnetic_order": "antiferromagnetic", "kind_of_order_is_decided_in_this_method": true, "net_moment_μB_per_formula_unit": 0.0, "formation_energy_with_spin_orbit_eV_per_atom": -0.64, "band_gap_with_spin_orbit_eV": 0.0, "states_at_fermi_level_with_spin_orbit_per_eV_per_atom": 0.49, "dimensions_of_bonding": 3, "is_polar": false, "nearest_neighbours_Å": {"Pt–Ga": 2.54, "Ga–Ga": 2.73, "Sr–Ga": 3.25}, "neighbours": {"Sr1": "7 Ga at 3.31 to 3.68 Å, 4 Pt (2 at 3.36, 1 at 3.39 and 1 at 3.79 Å) and 3 Sr (1 at 3.64 and 2 at 3.98 Å)", "Sr2": "7 Ga (4 at 3.31, 2 at 3.36 and 1 at 3.46 Å) and 6 Sr (2 at 4.06, 1 at 4.07 and 3 at 4.08 Å)", "Sr3": "6 Ga at 3.25 to 3.54 Å, 2 Pt at 3.28 Å and 6 Sr at 3.98 to 4.13 Å", "Pt": "4 Ga (2 at 2.54 and 2 at 2.61 Å) and 5 Sr (2 at 3.28, 2 at 3.36 and 1 at 3.39 Å)", "Ga1": "3 Pt (2 at 2.54 and 1 at 2.61 Å), 2 Ga at 3.19 Å and 6 Sr at 3.28 to 3.68 Å", "Ga2": "2 Ga at 2.73 and 2.75 Å (114° apart) and 7 Sr (4 at 3.31, 2 at 3.32 and 1 at 3.46 Å)", "Ga3": "1 Pt at 2.61 Å, 1 Ga at 2.75 Å (Pt–Ga–Ga 115°) and 7 Sr at 3.25 to 3.54 Å"}, "lowest_mixture_of_other_formulas": [{"formula": "Sr3Pt2Ga2", "space_group": "Pbcm", "share_of_atoms": 0.5, "formation_energy_eV_per_atom": -0.828, "structure_is_by_analogy": true}, {"formula": "SrGa2", "space_group": "P6/mmm", "share_of_atoms": 0.262, "formation_energy_eV_per_atom": -0.602, "structure_is_from": "the Materials Project"}, {"formula": "Sr8Ga7", "space_group": "P2_13", "share_of_atoms": 0.238, "formation_energy_eV_per_atom": -0.481, "structure_is_from": "the Materials Project"}], "energy_above_that_mixture_meV_per_atom": 39}, "structure": {"cell": {"a": 11.827, "b": 4.442, "c": 15.473, "beta": 109.4}, "sites": [["Sr", "4i", 0.0157, 0, 0.387], ["Sr", "4i", 0.1092, 0, 0.922], ["Sr", "4i", 0.2436, 0, 0.2347], ["Pt", "4i", 0.271, 0, 0.6131], ["Ga", "4i", 0.3144, 0, 0.4586], ["Ga", "4i", 0.4017, 0, 0.9227], ["Ga", "4i", 0.4558, 0, 0.7632]], "relaxed_in": "r²SCAN", "before_relaxation": {"source": "a calculated one from the Alexandria database", "space_group": "C2/m", "cell": {"a": 11.814, "b": 4.431, "c": 15.708, "beta": 108.86}, "sites": [["Sr", "4i", 0.0156, 0, 0.3874], ["Sr", "4i", 0.1111, 0, 0.9224], ["Sr", "4i", 0.2442, 0, 0.2351], ["Pt", "4i", 0.2729, 0, 0.6149], ["Ga", "4i", 0.318, 0, 0.4596], ["Ga", "4i", 0.4019, 0, 0.9224], ["Ga", "4i", 0.4586, 0, 0.7637]]}}, "notes_on_the_results": {"notes": ["The relaxed crystal is itself among the listed phases, one from Alexandria.", "Only some starts reach its moments, and DFT often gives such a metal moments that the real one lacks, so this one's may not be real."]}, "run_times": {"relaxation_and_ground_state": ["The learned potential PET-MAD, first guess at the structure, which DFT may not use (14 atoms): 10 s on 4 vCPUs (Intel Xeon).", "r²SCAN single point (14 atoms, 25 k-points, spin-polarised): 85 s on 4 vCPUs (Intel Xeon).", "r²SCAN single point, 12 runs: from 8 s (14 atoms, 120 k-points, light settings) to 3.6 min (28 atoms, 60 k-points, spin-polarised, light settings) on 16 vCPUs (Intel Xeon), summing to 11 min.", "r²SCAN relaxation, 2 runs: 28 s (14 atoms, 120 k-points, 5 steps) and 3.4 min (28 atoms, 72 k-points, spin-polarised, 7 steps) on 16 vCPUs (Intel Xeon).", "r²SCAN single point with band energies (28 atoms, 144 k-points, bands at 197 k-points, spin-polarised): 9.0 min on 16 vCPUs (Intel Xeon).", "r²SCAN single point with density of states (28 atoms, 30 k-points, 240-point k-mesh for the density of states, spin-polarised): 3.2 min on 16 vCPUs (Intel Xeon).", "r²SCAN+SOC single point with density of states (28 atoms, 30 k-points, 240-point k-mesh for the density of states): 12 min on 16 vCPUs (Intel Xeon).", "Together these used 11 vCPU-hours."]}}